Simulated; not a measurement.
{"formula": "Co", "space_group": "P6_3/mmc", "property": "relaxed structure and ground state", "method": {"name": "r²SCAN+D4", "program": "dft", "in_general": "The crystal is relaxed with density functional theory in a plane-wave PAW code, using r²SCAN+D4, with spin. That is r²SCAN, a meta-GGA functional, with the D4 correction for dispersion forces. DFT starts from a learned potential's guess (PET-MAD or PET-OMat) where that lies near the starting structure, and from the starting structure too where the guess goes far. A few collinear magnetic orders are tried wherever a moment survives, and the relaxation keeps the starting symmetry unless such an order lowers it. All this is at 0 K, for perfectly ordered crystals, without zero-point energy, spin–orbit coupling or a Hubbard U. D4 adds an attraction between pairs of atoms, whose strength goes by their elements, their numbers of neighbours and their estimated charges, and a term for triples. For many elements the pairs' strength can change abruptly with the number of neighbours, which put steps of up to 40 meV per atom in the energies of their measured crystals as we scaled the cells. Such steps turned up with Be, Na, Mg, K, Ca, Cr, Mn, Fe, Co, Ni, Rb, Sr, Tc, Ru, Pd, In, Sn, Cs, Ba, Eu, Re, Os, Tl and Pb, though seldom with some of them. Smaller ones, of up to about 7 meV per atom, also turned up with some of the other elements, most often Mo and W.", "caveats": ["In our tests, without D4, r²SCAN made most magnetic metals' net moments too large, a few by over half. A weak moment can be several times too large, and even a large one may not be real."]}, "notes": ["In our tests, without D4, r²SCAN made most magnetic metals' net moments too large, a few by over half. A weak moment can be several times too large, and even a large one may not be real.", "The dispersion term of r²SCAN+D4 can change abruptly with an atom's number of neighbours. As we scaled measured crystals' cells, this put steps of up to 9 meV per atom in the energies of some with Co. We didn't check this crystal or its elements' references for such a step. One could make its cell and energy wrong."], "structure": {"cell": {"a": 2.465, "c": 4.005}, "sites": [["Co", "2c", "1/3", "2/3", 0.25]], "relaxed_in": "r²SCAN+D4", "starting_structure": "a measured one from the Crystallography Open Database", "before_relaxation": {"space_group": "P6_3/mmc", "cell": {"a": 2.507, "c": 4.07}, "sites": [["Co", "2c", "1/3", "2/3", 0.25]]}}, "values": {"volume_Å3_per_atom": 10.54, "density_g_per_cm3": 9.29, "formation_energy_eV_per_atom": 0.026, "band_gap_eV": 0.0, "magnetic_order": "ferromagnetic", "net_spin_moment_μB_per_formula_unit": 1.74, "largest_atomic_spin_moment_μB": 1.88}, "measured": ["Measured at an unlisted temperature: a = 2.507 Å and c = 4.070 Å (Taylor and Floyd, Acta Crystallographica, 1950; COD 9010967). The relaxed volume is 4.9% smaller."], "notes_on_the_results": {"notes": ["Relaxed Co: space group P6_3/mmc, 2 atoms in the primitive cell, 10.54 Å³ per atom, 9.29 g/cm³", "Neighbours: Co has 12 Co at 2.46 Å [anticuboctahedron].", "Formation energy: 0.026 eV per atom, from ferromagnetic fcc Co (space group Fm-3m; r²SCAN+D4 puts this form 26 meV per atom lower than hcp Co).", "Magnetism: ferromagnetic, with a net moment of 1.74 μB per formula unit (μ₀M = 1.928 T). The moments within atomic spheres, whose radii are about 0.4 of each atom's shortest bond and so grow with it, are Co 1.88 μB.", "This is the lowest state found from nine collinear starts. On the structure relaxed from parallel spins, rougher runs with fewer k-points give the states these energies in meV per Co, by the share of Co–Co pairs that are opposed: parallel, 0; 1/4 at 2.46 Å, half at 3.48 Å and 1/3 at 4.27 Å, +177; half at 2.46 Å, 2/3 at 3.48 Å and 5/9 at 4.27 Å, +275; half at 2.46 Å, all at 3.48 Å and 2/3 at 4.27 Å, +314. With each relaxed and with the full k-points, the best other state lies 143 meV per Co higher. The list leaves out further states, from +323 up.", "Band gap (r²SCAN+D4): none, so it is a metal. The density of states at the Fermi level, averaged over about 0.1 eV, is 0.78 per eV per atom. Its spin polarisation is 68%, in favour of the minority spin."]}, "run_times": {"this_calculation": ["r²SCAN+D4 single point, 11 runs: from 2 s (2 atoms, 486 k-points, spin-polarised) to 7 s (4 atoms, 1,650 k-points, spin-polarised, light settings) on 4 vCPUs (AMD EPYC), summing to 53 s.", "r²SCAN+D4 single point, 3 runs (spin-polarised, light settings): from 8 s to 17 s (both of those: 8 atoms, 1,100 k-points) on 16 vCPUs (Intel Xeon), summing to 40 s.", "r²SCAN+D4 relaxation, 2 runs (spin-polarised): 7 s (4 atoms, 1,125 k-points, 6 steps) and 18 s (2 atoms, 5,200 k-points, 7 steps) on 4 vCPUs.", "r²SCAN+D4 relaxation, 2 runs (spin-polarised): 16 s (4 atoms, 5,832 k-points, 7 steps) and 19 s (2 atoms, 12,393 k-points, 11 steps) on 16 vCPUs (Intel Xeon).", "r²SCAN+D4 single point with band energies (2 atoms, 12,393 k-points, bands at 638 k-points, spin-polarised): 20 s on 4 vCPUs (Intel Xeon).", "Together these used 27 vCPU-minutes."]}}